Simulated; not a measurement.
{"formula": "Cu3TaTe3S", "space_group": "R3m", "property": "second-order optical susceptibility", "method": {"name": "r²SCAN perturbation theory to third order, for the electrons at low frequency with the ions held, on the structure from r²SCAN+rVV10", "program": "The DFT code, with our own scripts for the figures over directions", "known_error": "In our tests on CdTe, ZnGeP₂, GaAs and ZnO, whose gaps in r²SCAN are under 1.5 eV, the largest entries were 1.2, 1.2, 1.35 and 3.2 times those measured with infrared light (ZnO's by Zu et al., arXiv:2304.14532), and a smaller entry was far rougher."}, "notes": ["The response has local fields but no excitons, and keeps r²SCAN's own gap, which is about 1.2 eV on its k-mesh, though a mesh can miss the band edges.", "d is half of χ⁽²⁾, in Voigt's notation with x along a and z along c. Symmetry, and Kleinman's at low frequency, gives the entries that aren't listed, and all change sign in the inverted crystal.", "A powder's d is Kurtz and Perry's root mean square over orientations, which ignores phase matching. The largest d is a size, without its sign.", "Copper's filled 3d levels lie too high in r²SCAN, which often makes the gap far too narrow, so the electrons' response may be several times too large.", "The values leave out spin–orbit coupling.", "The remaining notes are on the crystal's structure and ground state.", "r²SCAN+rVV10 puts Cu's and Ag's filled d levels too high, so such a compound's gap is typically 0.6 to 1.1 eV too narrow, and can close."], "values": {"powder_d_pm_per_V": 22.7, "largest_d_with_pump_and_harmonic_polarised_alike_pm_per_V": 32.9, "light_polarised_for_that_d": "at θ = 83° from z and φ = −30° from x", "d_pm_per_V": {"d22": 32.2, "d33": -9.73, "d31": 4.06}, "refractive_indices_for_light_polarised": {"across c": 2.904, "along c": 2.767}, "miller_ratio_pm_per_V": 0.062}, "structure": {"cell": {"a": 8.12, "c": 10.245}, "sites": [["Cu", "9b", 0.161, 0.839, 0], ["Ta", "3a", 0, 0, 0.1705], ["Te", "9b", 0.1776, 0.8224, 0.2544], ["S", "3a", 0, 0, 0.9452]], "relaxed_in": "r²SCAN+rVV10", "starting_structure": "a calculated one, made by putting other elements into a structure from the Materials Project or the Crystallography Open Database and relaxing it with the learned potential PET-OMat"}, "ground_state": {"method": "r²SCAN+rVV10", "program": "dft", "energy_above_hull_meV_per_atom": 18, "magnetic_order": "none"}, "notes_on_the_results": {"notes": ["Miller's ratio is the powder's d over the cube of the mean linear susceptibility. The run bounds its own numerical error at 0.04 pm/V in an entry of d."]}, "run_times": {"this_property": ["r²SCAN DFPT Raman tensors and χ⁽²⁾ with their ground state (8 atoms, 4×4×4 k-mesh, 7×7×7 k-mesh for the density and further k-points of its own for the field's response): 95 s on 16 vCPUs (AMD EPYC)."]}}